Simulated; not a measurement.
{"formula": "KScF4", "space_group": "C2/m", "property": "large polarons", "method": {"name": "r²SCAN, by Fröhlich's model and Feynman's solution of it, from the band masses, the Born charges and the vibrations at Γ", "program": "dft", "known_error": "In our tests on six simple semiconductors and halides, the electrons' coupling lay within 20% of the value that follows from measurements in five (listed by Devreese, arXiv:cond-mat/0004497) and was half of it in CuCl (whose measured phonon we took from memory), and holes, edges of d or f bands and compounds of Pb, Bi or Po weren't tested."}, "notes": ["Masses are in electron masses, at the polar phonons' energy from each band edge, and α is the Fröhlich coupling. The model leaves out short-range forces, which can trap a carrier whatever its α.", "Here k is in the reciprocal vectors of the cell that is given.", "The remaining notes are on the crystal's structure and ground state.", "The gap of a halide in r²SCAN is typically 25 to 35% too narrow, by our tests."], "values": {"electron_frohlich_coupling": null, "electron_polaron_binding_meV": null, "electron_polaron_mass_m_e": null, "hole_frohlich_coupling": null, "hole_polaron_binding_meV": null, "hole_polaron_mass_m_e": null, "mean_longitudinal_polar_phonon_meV": 46}, "structure": {"cell": {"a": 15.524, "b": 4.08, "c": 13.325, "beta": 108.08}, "sites": [["K", "4i", 0.2446, 0, 0.1357], ["K", "4i", 0.3623, 0, 0.6357], ["Sc", "4i", 0.0268, 0, 0.8603], ["Sc", "4i", 0.1215, 0, 0.6144], ["F", "2a", 0, 0, 0], ["F", "2c", 0, 0, 0.5], ["F", "4i", 0.0449, 0, 0.7158], ["F", "4i", 0.1041, 0, 0.2175], ["F", "4i", 0.1606, 0, 0.929], ["F", "4i", 0.1794, 0, 0.504], ["F", "4i", 0.2344, 0, 0.7326], ["F", "4i", 0.3813, 0, 0.3815], ["F", "4i", 0.4715, 0, 0.1441]], "relaxed_in": "r²SCAN", "starting_structure": "a measured one from the Crystallography Open Database"}, "ground_state": {"method": "r²SCAN", "program": "dft", "energy_above_hull_meV_per_atom": 11, "magnetic_order": "none"}, "notes_on_the_results": {"notes": ["ε∞ is 2.04 and ε₀ is 7.21, and 1/ε∞ − 1/ε₀, as a mean over directions, is 0.352. The longitudinal polar modes that screen most lie between 17 and 78 meV. One mean stands for them only roughly.", "Electrons, at Γ: the conductivity mass is 3.9, and α uses ⟨√m⟩² = 12. Summed over the polar modes, α is 22.71, and with a mean phonon of 45 meV the length √(ħ/2mω) is 2.6 Å. The polaron is bound by 2570 meV, and its mass is 280000. With the band's anisotropy, the coupling is taken to add to the polaron's mass as α = 43.67 would in a round band. By direction and band, the masses run from about 1.4 to 200 or more, so one mass stands for them only roughly. The polaron's binding and mass are unsure, since so strongly coupled a carrier may well trap itself and hop, which a large polaron's model doesn't describe. None of these numbers for the electrons counts as a value, since in some directions their band turns back short of the energy at which its mass is fitted, which can make the conductivity mass several times too light.", "Holes, at a point near k = (0.98, 0.45, 0.03): their bands are flat in some direction, so they have no mass, and the model doesn't apply."]}, "run_times": {"this_property": ["r²SCAN DFPT Γ-point phonons, permittivity and Born charges with their ground state (24 atoms, 36 k-points, further k-points of its own for the field's response): 77 s on 16 vCPUs (AMD EPYC).", "r²SCAN single point with band energies, 4 runs (24 atoms, 36 k-points): from 7 s (bands at 11 k-points) to 34 s (bands at 393 k-points) on 16 vCPUs (AMD EPYC), summing to 67 s.", "r²SCAN single point with band energies, 3 runs (24 atoms, 36 k-points): from 15 s (bands at 1 k-point) to 18 s (bands at 5 k-points) on 4 vCPUs (AMD EPYC), summing to 50 s.", "Together these used 42 vCPU-minutes."]}}